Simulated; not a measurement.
{"formula": "Ag2MnCr2Se6", "space_group": "C2/m", "property": "band gap", "method": {"name": "HSE06, without phonons or spin–orbit coupling", "program": "dft", "known_error": "In our tests on 44 magnetic insulators of 3d metals, HSE06 missed the measured gap, mostly an edge of absorption, by 0.7 eV on average, and was usually too wide."}, "notes": ["Whether the gap is direct is judged in the zone of the magnetic cell, which is twice as large as the crystal's primitive cell and folds its bands.", "HSE06 can open a false gap in a magnetic chalcogenide, pnictide or intermetallic compound of V, Cr, Fe, Co or Ni that is really a metal, or make a real gap far too wide: in one of our tests three times the measured one.", "The remaining notes are on the crystal's structure and ground state.", "r²SCAN can choose the wrong magnetic order, or give one to a crystal that really has none."], "caution": "The crystal's structure or ground state is in some doubt; see the notes after the results.", "structure": {"cell": {"a": 6.359, "b": 11.011, "c": 6.921, "beta": 77.66}, "sites": [["Ag", "4g", 0, 0.1407, 0], ["Mn", "2c", 0, 0, 0.5], ["Cr", "4h", 0, 0.3322, 0.5], ["Se", "4i", 0.2812, 0, 0.7033], ["Se", "8j", 0.2113, 0.1667, 0.2934]], "relaxed_in": "r²SCAN", "starting_structure": "a calculated one from the Alexandria database"}, "values": {"band_gap_eV": 0.28, "gap_type": "indirect", "least_direct_gap_eV": 0.46}, "ground_state": {"method": "r²SCAN", "program": "dft", "energy_above_hull_meV_per_atom": 31, "band_gap_eV": 0.17, "magnetic_order": "antiferromagnetic"}, "notes_on_the_results": {"notes": ["The remaining notes are on the crystal's structure and ground state.", "The crystal's relaxation moved far from the starting structure.", "Calculated moments can open a gap as narrow as this crystal's in one that is really a metal, as r²SCAN's do in TaSe₂, though a real gap may also be wider."]}, "run_times": {"this_property": ["HSE06 single point with band energies, 2 runs (22 atoms, 24 k-points, bands at 5 k-points, spin-polarised): 96 s to 1.8 min each on 32 vCPUs (AMD EPYC).", "PBEsol+U single point, 6 runs (22 atoms, 9 k-points, spin-polarised): 20 to 35 s each on 4 vCPUs (AMD EPYC), summing to 2.8 min.", "PBEsol+U search for the lowest filling of the orbitals (22 atoms, 9 k-points, spin-polarised, light settings): 54 s on 4 vCPUs (AMD EPYC).", "HSE06 single point with band energies (22 atoms, 24 k-points, bands at 5 k-points, spin-polarised): 10 min on 32 vCPUs (AMD EPYC).", "Together these used 7.4 vCPU-hours."]}}